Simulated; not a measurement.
{"formula": "CaCF", "space_group": "C2/m", "property": "band gap", "method": {"name": "HSE06, without phonons or spin–orbit coupling, but for the values that name the coupling", "program": "dft"}, "notes": ["Coordinates of k are in the reciprocal axes of the conventional cell."], "structure": {"cell": {"a": 6.716, "b": 3.851, "c": 6.878, "beta": 95.93}, "sites": [["Ca", "4i", 0.1462, 0, 0.2696], ["C", "4i", 0.448, 0, 0.07], ["F", "4i", 0.179, 0, 0.6126]], "relaxed_in": "r²SCAN", "starting_structure": "a calculated one from the Alexandria database"}, "values": {"band_gap_eV": 5.07, "gap_type": "indirect", "valence_top_at": "Γ", "conduction_bottom_at": "zone-boundary point k = (0.5, 0.5, 0)", "least_direct_gap_eV": 5.21, "least_direct_gap_at": "Γ", "band_gap_with_spin_orbit_eV": 5.07}, "ground_state": {"method": "r²SCAN", "program": "dft", "energy_above_hull_meV_per_atom": 63, "band_gap_eV": 4.01, "magnetic_order": "none"}, "notes_on_the_results": {"notes": ["Spin–orbit coupling doesn't change the gap in r²SCAN on this structure, and so is taken not to change HSE06's."], "on_the_method": {"known_error": "In our tests on ten ionic halides to which it gave 4 to 6 eV, HSE06 was 1.1 to 2.6 eV narrower than the measured band gap."}}, "run_times": {"this_property": ["HSE06 single point with band energies (6 atoms, 64 k-points, bands at 4 k-points): 7 s on 16 vCPUs (AMD EPYC).", "r²SCAN+SOC single point with band energies (6 atoms, 108 k-points, with a search for the band edges over many further k-points): 7 s on 16 vCPUs (AMD EPYC).", "Together these used 3.7 vCPU-minutes.", "Of these, the runs added for a study of the band edges with spin–orbit coupling (methods run: r²SCAN+SOC) used 1.9 vCPU-minutes.", "A calculation may also rest on runs that weren't added for it."]}}